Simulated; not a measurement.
{"formula": "Au2HfTe3", "space_group": "C2/m", "property": "spin–orbit splittings at the band edges", "method": {"name": "r²SCAN with spin–orbit coupling", "program": "dft", "known_error": "In our tests on 11 semiconductors with no atom heavier than tellurium, r²SCAN's split-off energies were typically 5% under the measured ones (in Carrier and Wei, arXiv:cond-mat/0403409), while its gaps are usually too narrow, and its spin splittings have had only one test against measurement (Sakano et al., arXiv:1205.3005)."}, "notes": ["The bands, and so the gap, were made self-consistent with spin–orbit coupling, with no atom moved.", "The crystal has an inversion, which with time reversal keeps every level twofold, so no band's spins are split.", "Coordinates of k are in the reciprocal axes of the conventional cell.", "The remaining notes are on the crystal's structure and ground state.", "Without spin–orbit coupling, a narrow gap in r²SCAN+rVV10 of a compound of Sb, Te, Hg or Tl can be too wide as well as too narrow."], "values": {"r²SCAN_gap_without_the_coupling_eV": 0.44, "r²SCAN_gap_with_the_coupling_eV": 0.42, "valence_top_at": "zone-boundary point k = (1, 0, 0)", "conduction_bottom_at": "near k = (0.86, 0.36, −0.38)", "valence_spin_splitting_meV": 0, "valence_spin_splitting_coefficient_α_eV_Å": 0, "conduction_spin_splitting_meV": 0, "conduction_spin_splitting_coefficient_α_eV_Å": 0}, "structure": {"cell": {"a": 20.597, "b": 4.187, "c": 7.5, "beta": 96.11}, "sites": [["Au", "4i", 0.0498, 0, 0.1507], ["Au", "4i", 0.2962, 0, 0.5438], ["Hf", "4i", 0.3537, 0, 0.9352], ["Te", "4i", 0.0938, 0, 0.8218], ["Te", "4i", 0.2457, 0, 0.1924], ["Te", "4i", 0.4248, 0, 0.6236]], "relaxed_in": "r²SCAN+rVV10", "starting_structure": "a guess, made by putting other elements into another crystal's structure, and relaxing or resizing it with learned potentials"}, "ground_state": {"method": "r²SCAN+rVV10", "program": "dft", "energy_above_hull_meV_per_atom": 45, "magnetic_order": "none"}, "notes_on_the_results": {"notes": ["Without the coupling, neither edge is a threefold level that lies clear of the other bands, so no split-off energy is given."]}, "run_times": {"this_property": ["r²SCAN single point, 2 runs (12 atoms): 10 s (36 k-points) and 36 s (135 k-points) on 4 vCPUs (AMD EPYC).", "r²SCAN single point with band energies, 2 runs (12 atoms, 80 k-points): 9 s (bands at 31 k-points) and 18 s (bands at 131 k-points) on 16 vCPUs (AMD EPYC).", "r²SCAN single point with band energies (12 atoms, 80 k-points, bands at 25 k-points): 25 s on 4 vCPUs (AMD EPYC).", "r²SCAN+SOC single point with band energies (12 atoms, 60 k-points, with a search for the band edges over many further k-points): 26 s on 16 vCPUs (AMD EPYC).", "Together these used 19 vCPU-minutes."]}}